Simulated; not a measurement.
{"formula": "Ti2Co7", "space_group": "Fmmm", "property": "orbital make-up of the electronic states", "method": {"name": "r²SCAN, with Löwdin's projections of the states", "program": "our DFT code", "known_error": "In our tests on 61 crystals, our DFT code and VASP agreed within 0.05 eV on a centre and 1 point on a share nine times in ten, but another choice of orbitals often changes a share by 10 to 60% of itself, and typically moves a centre by 0.1 eV, or by 0.3 for an early metal's d and 0.7 for a metal's p."}, "notes": ["Our DFT code projects the states on free atoms' orbitals, made orthogonal by Löwdin's method, and our own script averages over energy, so counts and shares are approximate.", "A shell's centre is the mean energy of the middle 80% of its filled states, over all its element's atoms, and its marks are the means around their 10% and 90% points. Its count includes its share of the bonds, so a formally empty shell has one too.", "Energies are from the Fermi level, and states are counted down to −12 eV, or −17 for Ti 3d. A shell may have gaps between its marks, so its centre is a mean and needn't be a level. Weight in a distant band can pull a mark far out, and the centre too.", "Densities of states are of both spins, and are converged to about 5%, except beside narrow peaks and in dips. Those at the Fermi level are averaged over about 0.1 eV, so beside a steep edge they take in its tail.", "The rest of the states lies in shells that aren't named, such as most elements' outer s, or in no orbital, as between the atoms. Most metals' empty p shells aren't projected on, so their neighbours' counts and shares take in part of that weight.", "The remaining notes are on the crystal's structure and ground state.", "r²SCAN puts the magnetic metals Cr, Fe and Co too low in energy beside many of their compounds, so one that has been made can seem unstable, most of all where that element is among its competing phases.", "r²SCAN can give a metal moments that are too large, or that the real one lacks, and can choose the wrong order."], "values": {"filled_shells": {"Ti 3d": {"electrons_per_atom": 2.9, "centre_eV": -2.31, "lower_mark_eV": -4.7, "upper_mark_eV": -0.5}, "Co 3d": {"electrons_per_atom": 7.8, "centre_eV": -2.83, "lower_mark_eV": -4.7, "upper_mark_eV": -1.0}}, "states_at_the_fermi_level_per_eV_per_atom": 0.85, "mean_states_per_eV_per_atom_in_ranges_from_the_fermi_level": {"−1.5 to 0 eV": 0.86, "−0.3 to 0 eV": 0.88, "0 to 0.3 eV": 0.95, "0 to 1.5 eV": 1.11}, "shares_at_the_fermi_level_percent": {"Co 3d": 72, "Ti 3d": 18, "the rest": 10}, "states_at_the_fermi_level_per_eV_per_atom_of_its_element": {"Ti 3d": 0.69, "Co 3d": 0.78}}, "structure": {"cell": {"a": 4.444, "b": 8.275, "c": 11.731}, "sites": [["Ti", "8i", 0, 0, 0.3625], ["Co", "4a", 0, 0, 0], ["Co", "8e", 0.25, 0.25, 0], ["Co", "16m", 0, 0.1606, 0.1755]], "relaxed_in": "r²SCAN", "starting_structure": "a guess, made by putting other elements into another crystal's structure, and relaxing or resizing it with learned potentials"}, "ground_state": {"method": "r²SCAN", "program": "our DFT code", "energy_above_hull_meV_per_atom": 32, "magnetic_order": "ferrimagnetic"}, "notes_on_the_results": {"notes": ["Within 1.5 eV of the Fermi level the density of states, per eV and atom and averaged over about 0.1 eV, is highest (1.47) at the lower end of that range. Within 1.5 eV of the Fermi level it is lowest (0.73) at −0.90 eV.", "The remaining notes are on the crystal's structure and ground state.", "The crystal's relaxation began in space group C2/m with 9 atoms in the primitive cell, and ended within 0.03 Å of the higher symmetry of space group Fmmm."]}, "run_times": {"this_property": ["Our DFT code, r²SCAN single point with density of states (9 atoms, 600 k-points, 3,564-point k-mesh for the density of states, spin-polarised): 1.8 min on 16 vCPUs (AMD EPYC)."]}}